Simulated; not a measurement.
{"formula": "C16H11Cl2NOS", "space_group": "P-1", "property": "Bader charges", "method": {"name": "r²SCAN+rVV10, with Bader's analysis of the density", "program": "our DFT code", "known_error": "In our tests on over 100 crystals, our DFT code's and VASP's mean charges of an element differed by 0.01 e in the median, and by about 0.3 e at most, in perchlorates, where our DFT code's match a calculation with all the electrons."}, "notes": ["Sites are numbered by element in the order of the structure's list, and are given only where an element's atoms differ by 0.05 e or more.", "A Bader charge is not an oxidation state: in a salt it's usually smaller, and in an alloy it also counts how the atoms share the space.", "Our own script averages the atoms' charges, and gives any maximum of the density on a bond between two like atoms of a non-metal or metalloid to those atoms.", "The remaining notes are on the crystal's structure and ground state.", "In a crystal of molecules, the gap in r²SCAN+rVV10 was typically 35 to 45% narrower than by G₀W₀ in our tests."], "structure": {"cell": {"a": 7.854, "b": 9.338, "c": 9.854, "alpha": 89.89, "beta": 76.86, "gamma": 83.05}, "sites": [["C", "2i", -0.0026, 0.1359, 0.1326], ["C", "2i", 0.0032, 1.0007, 0.8126], ["C", "2i", 0.1541, 0.7922, 0.9002], ["C", "2i", 0.1551, 0.0685, 0.7902], ["C", "2i", 0.2, 0.5888, 0.0619], ["C", "2i", 0.2564, 0.4335, 0.6021], ["C", "2i", 0.2825, 0.311, 0.5166], ["C", "2i", 0.307, 0.9968, 0.8205], ["C", "2i", 0.3083, 0.8581, 0.8733], ["C", "2i", 0.3143, 0.5986, 0.2776], ["C", "2i", 0.3322, 0.6439, 0.1279], ["C", "2i", 0.3889, 0.4593, 0.6676], ["C", "2i", 0.4346, 0.2141, 0.4987], ["C", "2i", 0.4384, 0.7585, 0.4303], ["C", "2i", 0.4553, 0.6348, 0.3467], ["C", "2i", 0.4698, 0.708, 0.0597], ["H", "2i", 0.0434, 0.6027, 0.9299], ["H", "2i", 0.1162, 0.9453, 0.2113], ["H", "2i", 0.1161, 0.1884, 0.1135], ["H", "2i", 0.1561, 0.176, 0.7487], ["H", "2i", 0.1359, 0.5074, 0.616], ["H", "2i", 0.1847, 0.6452, 0.3383], ["H", "2i", 0.3123, 0.4819, 0.278], ["H", "2i", 0.3731, 0.5564, 0.7317], ["H", "2i", 0.4281, 0.0462, 0.8014], ["H", "2i", 0.4526, 0.1181, 0.4335], ["H", "2i", 0.426, 0.2767, 0.8876], ["O", "2i", 0.1409, 0.4762, 0.1071], ["N", "2i", 0.1432, 0.653, 0.9537], ["S", "2i", 0.4861, 0.2328, 0.1114], ["Cl", "2i", 0.1209, 0.2738, 0.4324], ["Cl", "2i", 0.2546, 0.8866, 0.4481]], "relaxed_in": "r²SCAN+rVV10", "starting_structure": "a measured one from the Crystallography Open Database"}, "values": {"mean_charges_e": {"C": 0.1, "H": 0.11, "O": -1.23, "N": -1.34, "S": 0.17, "Cl": -0.24}, "charges_of_unlike_sites_e": {"C1": -0.01, "C2": -0.02, "C3": 0.4, "C4": -0.02, "C5": 1.48, "C6": 0.01, "C7": 0.04, "C8": -0.02, "C9": -0.15, "C10": 0.03, "C11": 0.0, "C12": -0.03, "C13": 0.05, "C14": 0.03, "C15": 0.03, "C16": -0.2, "H1": 0.51, "H2": 0.07, "H3": 0.08, "H4": 0.05, "H5": 0.09, "H6": 0.05, "H7": 0.08, "H8": 0.08, "H9": 0.06, "H10": 0.1, "H11": 0.09}, "mean_basin_volumes_Å3": {"C": 10.1, "H": 6.0, "O": 17.8, "N": 13.7, "S": 25.7, "Cl": 29.7}}, "ground_state": {"method": "r²SCAN+rVV10", "program": "our DFT code", "energy_above_hull_meV_per_atom": 261, "magnetic_order": "none"}, "notes_on_the_results": {"notes": ["The remaining notes are on the crystal's structure and ground state.", "Its volume ends 6% smaller than in the measured structure from which it began. The calculation leaves out thermal and zero-point expansion."]}, "run_times": {"this_property": ["Our DFT code, r²SCAN+rVV10 single point with Bader charges (64 atoms, 60 k-points): 48 s on 16 vCPUs (Intel Xeon)."]}}